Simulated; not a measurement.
{"formula": "Ca2As2O7", "space_group": "C2/m", "property": "relaxed structure and formation energy", "method": {"name": "r²SCAN", "program": "dft", "known_error": "On oxides and halides in our tests, it missed measured formation enthalpies by 0.07 eV per atom and volumes by 1% on average. Its competing phases and elements may have used one too. Put on one zero, their energies agreed within 0.13 meV per atom in nine of ten, but about one magnetic run in fifty ended in another state."}, "notes": ["A learned potential took the relaxation's first steps, and DFT finished it. No distortion of lower symmetry was looked for, except any that an order of spins or orbitals brings, so the crystal may be unstable against one.", "The hull is built from a list of measured and predicted phases of these elements, in the same method. Most of those were relaxed by a learned potential and then loosely by DFT, which in a few left the potential's cell as it was.", "A label such as O1 counts that element's sites, in the structure's order.", "The formation energy is relative to fcc Ca, black As (not its usual form) and O₂ molecules.", "A real form can lie above another if it is made at high pressure or temperature. DFT can also misrank two forms, as r²SCAN puts rutile above anatase, and hcp Co above bcc.", "The gap in r²SCAN is typically 20 to 30% too narrow, by our tests."], "values": {"formation_energy_eV_per_atom": -2.269, "energy_above_hull_meV_per_atom": 9, "cohesive_energy_eV_per_atom": 4.98, "band_gap_eV": 4.47, "gap_is_direct": false, "least_direct_gap_eV": 4.48, "density_g_per_cm3": 3.59, "volume_Å3_per_atom": 14.4, "magnetic_order": "none", "dimensions_of_bonding": 3, "is_polar": false, "nearest_neighbours_Å": {"As–O": 1.67, "Ca–O": 2.32}, "neighbours": {"Ca": "6 O (2 at 2.32, 2 at 2.34 and 2 at 2.39 Å)", "As": "4 O (3 at 1.67 and 1 at 1.74 Å) [AsO₄ tetrahedron, angles 104 to 114°]", "O1": "2 As at 1.74 Å (180° apart)", "O2": "1 As at 1.67 Å and 2 Ca at 2.34 Å", "O3": "1 As at 1.67 Å and 2 Ca at 2.32 and 2.39 Å"}, "shortest_distances_of_other_pairs_Å": {"Ca–Ca": 3.6}, "lowest_mixture_of_other_formulas": [{"formula": "Ca3(AsO4)2", "space_group": "R3", "share_of_atoms": 0.591, "formation_energy_eV_per_atom": -2.496, "structure_is_from": "the Materials Project"}, {"formula": "CaAs2O6", "space_group": "P-31m", "share_of_atoms": 0.409, "formation_energy_eV_per_atom": -1.935, "structure_is_from": "the Materials Project"}], "energy_above_that_mixture_meV_per_atom": -2}, "structure": {"cell": {"a": 7.064, "b": 9.321, "c": 4.909, "beta": 101.5}, "sites": [["Ca", "4g", 0, 0.3067, 0], ["As", "4i", 0.226, 0, 0.4092], ["O", "2c", 0, 0, 0.5], ["O", "4i", 0.381, 0, 0.7135], ["O", "8j", 0.2341, 0.1494, 0.2237]], "relaxed_in": "r²SCAN", "before_relaxation": {"source": "a calculated one from the Materials Project", "space_group": "C2/m", "cell": {"a": 7.068, "b": 9.355, "c": 4.926, "beta": 101.43}, "sites": [["Ca", "4g", 0, 0.3068, 0], ["As", "4i", 0.2263, 0, 0.4095], ["O", "2c", 0, 0, 0.5], ["O", "4i", 0.3822, 0, 0.7137], ["O", "8j", 0.2339, 0.1496, 0.2232]]}}, "notes_on_the_results": {"notes": ["Through its 6 O, Ca shares edges with 3 Ca, and corners with 6 As. Through its 4 O, As shares corners with 6 Ca and 1 As (As–O–As 180°).", "The crystal lies 9 meV per atom above another structure of this formula, one built by analogy with a form of Ca₂V₂O₇, in space group P-1. That structure has a formation energy of −2.277 eV per atom and 13.0 Å³ per atom, and is listed with 22 atoms in its primitive cell. On its own mesh of k-points, that structure's gap is 4.3 eV in r²SCAN.", "The relaxed crystal is itself among the listed phases, one from the Materials Project, and the Materials Project or the COD lists a sample in its space group.", "No moments survive from a start with parallel spins.", "The band gap is indirect, from the zone-boundary point k = (0, 0, 0.5) to Γ. The least direct gap lies at Γ. Here k is in the reciprocal axes of the conventional cell."]}, "run_times": {"relaxation_and_ground_state": ["r²SCAN single point, 2 runs (11 atoms): 5 s (60 k-points, spin-polarised) and 20 s (256 k-points) on 4 vCPUs.", "r²SCAN relaxation (11 atoms, 60 k-points, 5 steps): 8 s on 4 vCPUs (AMD EPYC).", "r²SCAN single point with band energies, 2 runs (11 atoms, 60 k-points): 6 s (bands at 20 k-points) and 16 s (bands at 129 k-points) on 4 vCPUs (Intel Xeon 6975P-C).", "Together these used 3.7 vCPU-minutes."]}}